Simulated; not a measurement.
{"formula": "Sr2Au2Zn3", "space_group": "C2/m", "property": "orbital make-up of the electronic states", "method": {"name": "r²SCAN, with Löwdin's projections of the states", "program": "our DFT code", "known_error": "In our tests on 61 crystals, our DFT code and VASP agreed within 0.05 eV on a centre and 1 point on a share nine times in ten, but another choice of orbitals often changes a share by 10 to 60% of itself, and typically moves a centre by 0.1 eV, or by 0.3 for an early metal's d and 0.7 for a metal's p."}, "notes": ["Our DFT code projects the states on free atoms' orbitals, made orthogonal by Löwdin's method, and our own script averages over energy, so counts and shares are approximate.", "A shell's centre is the mean energy of the middle 80% of its filled states, over all its element's atoms, and its marks are the means around their 10% and 90% points. Its count includes its share of the bonds, so a formally empty shell has one too.", "In our tests against measurement (in arXiv:1505.05245 and arXiv:2007.11150), r²SCAN put the d states of Zn and Cd 1.6 to 3.2 eV too high.", "Energies are from the Fermi level, and states are counted down to −12 eV, or −17 for Zn 3d. A shell may have gaps between its marks, so its centre is a mean and needn't be a level. Weight in a distant band can pull a mark far out, and the centre too.", "Densities of states are of both spins, and are converged to about 5%, except beside narrow peaks and in dips. Those at the Fermi level are averaged over about 0.1 eV, so beside a steep edge they take in its tail.", "The empty d shell of Sr is projected on for the shares, and not for the counts.", "The d shell of Sr is wide enough to take in part of the neighbours' states, so its weight at the Fermi level can be too high.", "These states are calculated without spin–orbit coupling, which would split Au 5d."], "caution": "Some of these results are doubtful; see the notes after them.", "values": {"filled_shells": {"Au 5d": {"electrons_per_atom": 9.8, "centre_eV": -5.04, "lower_mark_eV": -6.3, "upper_mark_eV": -4.3}, "Zn 3d": {"electrons_per_atom": 10.0, "centre_eV": -7.53, "lower_mark_eV": -7.9, "upper_mark_eV": -7.0}}, "states_at_the_fermi_level_per_eV_per_atom": 0.5, "mean_states_per_eV_per_atom_in_ranges_from_the_fermi_level": {"−1.5 to 0 eV": 0.35, "−0.3 to 0 eV": 0.43, "0 to 0.3 eV": 0.47, "0 to 1.5 eV": 0.47}, "shares_at_the_fermi_level_percent": {"Sr 4d": 43, "Au 5d": 3, "Zn 3d": 1, "the rest": 54}, "states_at_the_fermi_level_per_eV_per_atom_of_its_element": {"Sr 4d": 0.75, "Au 5d": 0.058, "Zn 3d": 0.007}}, "structure": {"cell": {"a": 11.243, "b": 4.246, "c": 7.555, "beta": 117.31}, "sites": [["Sr", "4i", 0.3663, 0, 0.2376], ["Au", "4i", 0.36, 0, 0.7936], ["Zn", "2a", 0, 0, 0], ["Zn", "4i", 0.1492, 0, 0.4286]], "relaxed_in": "r²SCAN", "starting_structure": "a calculated one from the Alexandria database"}, "ground_state": {"method": "r²SCAN", "program": "our DFT code", "energy_above_hull_meV_per_atom": 66, "magnetic_order": "none"}, "notes_on_the_results": {"notes": ["Within 1.5 eV of the Fermi level the density of states, per eV and atom and averaged over about 0.1 eV, is highest (0.68) at +0.80 eV. It stays above half of that from −0.33 to +1.33 eV. Within 1.5 eV of the Fermi level it is lowest (0.29) at −1.00 eV.", "The rest of the states lies in shells that aren't named, such as most elements' outer s, or in no orbital, as between the atoms. At the Fermi level it is so large that the named shells are a poor description. Most metals' empty p shells aren't projected on, so their neighbours' counts and shares take in part of that weight."]}, "run_times": {"this_property": ["Our DFT code, r²SCAN single point with density of states, 2 runs (7 atoms, 10×10×10 k-mesh, 18×18×18 k-mesh for the density of states): 55 to 73 s each on 16 vCPUs (AMD EPYC).", "Of these, the runs added for the analysis of the shells (methods run: r²SCAN) used 15 vCPU-minutes.", "Of these, the runs added for the analysis of the Fermi level (methods run: r²SCAN) used 19 vCPU-minutes.", "A calculation may also rest on runs that weren't added for it."]}}